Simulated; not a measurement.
{"formula": "Rb3CdF6", "space_group": "P2_1/c", "property": "magnetic ground state among collinear orders", "method": {"name": "r²SCAN", "program": "dft", "known_error": "On oxides and halides that come out as metals without a U in our tests, it told rightly whether a magnet has a net moment or is an antiferromagnet in 25 of 44, and gave moments to 32 of 38 that have no magnetic order. Its competing phases and elements may have used any of our builds. Put on one zero, their energies agreed within 0.13 meV per atom in nine of ten, but about one magnetic run in fifty ended in another state."}, "notes": ["The moments are spins alone, and a site's is that within a sphere whose radius is about 0.4 of its atom's shortest bond.", "A label such as F1 counts that element's sites, in the structure's order.", "Without a U, r²SCAN can turn an insulating oxide or halide with moments into a metal.", "r²SCAN can give a metal moments that are too large, or that the real one lacks, and can choose the wrong order."], "caution": "Some of these results are doubtful; see the notes after them.", "values": {"magnetic_order": "ferromagnetic", "kind_of_order_is_decided_in_this_method": false, "net_moment_μB_per_formula_unit": 1.0, "magnetisation_T": 0.058, "site_moments_μB": {"Cd": 0.2, "F1": 0.14, "F2": 0.12, "F3": 0.14}, "spin_polarisation_at_fermi_level_percent": -100, "whole_band_gap_of_the_insulating_spin_eV": 6.25, "list_of_orders": [{"order": "parallel spins", "energy_meV_per_magnetic_atom": 0}, {"order": "spins opposed in none of the Cd–Cd pairs at 6.47 Å, all at 6.56 Å and none at 6.74 Å", "energy_meV_per_magnetic_atom": 0.2}, {"order": "spins opposed in all of the Cd–Cd pairs at 6.47 Å, half at 6.56 Å and all at 6.74 Å", "energy_meV_per_magnetic_atom": 0.4}, {"order": "spins opposed in none of the Cd–Cd pairs at 6.47 Å, half at 6.56 Å and none at 6.74 Å", "energy_meV_per_magnetic_atom": 7.8}]}, "structure": {"cell": {"a": 6.467, "b": 6.742, "c": 11.256, "beta": 125.13}, "sites": [["Rb", "2a", 0, 0, 0], ["Rb", "4e", 0.2322, 0.053, 0.7491], ["Cd", "2d", 0.5, 0, 0.5], ["F", "4e", 0.1909, 0.1783, 0.4561], ["F", "4e", 0.2655, 0.739, 0.4384], ["F", "4e", 0.3797, 0.0438, 0.2816]], "relaxed_in": "r²SCAN", "starting_structure": "a calculated one from the Alexandria database"}, "ground_state": {"method": "r²SCAN", "program": "dft", "energy_above_hull_meV_per_atom": 28}, "notes_on_the_results": {"notes": ["By their coarse meshes of k-points, the list's energies can be several meV off.", "The polarisation is averaged over about 0.1 eV, and is negative since it favours the minority spin.", "The magnetic order is undecided, since the lowest states are too close to rank with confidence. One of them has opposed spins and no net moment, and the values are for another.", "This is the lowest state found from nine collinear starts. The list's distances and energies, per Cd, are from rougher runs with fewer k-points, on the structure relaxed from parallel spins. With the full k-points, and relaxed only where that promised a gain, the best other state lies 0.2 meV per Cd higher. The list leaves out further states, from +19.3 up.", "It is a half-metal, with its gap in the majority spin."]}}